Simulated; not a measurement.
{"formula": "La2MgGa4Al3", "space_group": "P-4m2", "property": "electric field gradients and quadrupole couplings", "method": {"name": "r²SCAN", "program": "dft", "known_error": "In our tests on 74 crystals, 83 quadrupole couplings of various elements lay typically 10% from the measured ones, and within 25% four times in five, though small ones can be far off."}, "notes": ["The gradients are for atoms at rest. Vzz is the tensor's principal value of largest size. A coupling is the size of eQVzz/h, for the isotope's tabulated quadrupole moment Q (Stone, IAEA, INDC(NDS)-0833, 2021). A site's number counts its element's sites in the structure's order."], "caution": "Some of these results are doubtful; see the notes after them.", "values": {"sites": {"La": {"Vzz_1e21_V_per_m2": 4.54, "asymmetry": 0.52, "isotope": "139La", "quadrupole_coupling_size_MHz": 22.6, "highest_NQR_line_MHz": 4.71}, "Mg": {"Vzz_1e21_V_per_m2": -0.98, "asymmetry": 0.0, "isotope": "25Mg", "quadrupole_coupling_size_MHz": 4.71, "highest_NQR_line_MHz": 1.41}, "Ga1": {"Vzz_1e21_V_per_m2": -6.76, "asymmetry": 0.0, "isotope": "69Ga", "quadrupole_coupling_size_MHz": 27.9, "highest_NQR_line_MHz": 14.0}, "Ga2": {"Vzz_1e21_V_per_m2": -7.12, "asymmetry": 0.0, "isotope": "69Ga", "quadrupole_coupling_size_MHz": 29.4, "highest_NQR_line_MHz": 14.7}, "Ga3": {"Vzz_1e21_V_per_m2": -3.16, "asymmetry": 0.3, "isotope": "69Ga", "quadrupole_coupling_size_MHz": 13.1, "highest_NQR_line_MHz": 6.63}, "Al1": {"Vzz_1e21_V_per_m2": -0.71, "asymmetry": 0.0, "Vzz_axis": "along c", "isotope": "27Al", "quadrupole_coupling_size_MHz": 2.53, "highest_NQR_line_MHz": 0.758}, "Al2": {"Vzz_1e21_V_per_m2": -0.29, "asymmetry": 0.16, "Vzz_axis": "along c (towards a neighbouring Ga)", "isotope": "27Al", "quadrupole_coupling_size_MHz": 1.04, "highest_NQR_line_MHz": 0.31}}}, "structure": {"cell": {"a": 4.438, "c": 10.693}, "sites": [["La", "2g", 0, 0.5, 0.2622], ["Mg", "1a", 0, 0, 0], ["Ga", "1c", 0.5, 0.5, 0.5], ["Ga", "1d", 0, 0, 0.5], ["Ga", "2g", 0, 0.5, 0.859], ["Al", "1b", 0.5, 0.5, 0], ["Al", "2g", 0, 0.5, 0.6261]], "relaxed_in": "r²SCAN", "starting_structure": "a calculated one from the Alexandria database"}, "ground_state": {"method": "r²SCAN", "program": "dft", "energy_above_hull_meV_per_atom": 25, "magnetic_order": "none"}, "notes_on_the_results": {"notes": ["By Löwdin's projections, Al1's p orbital along the axis of Vzz holds 0.74 electrons, and the two across it 0.76 each on average; Al2's p orbital along the axis of Vzz holds 0.70 electrons, and the two across it 0.70 each on average. These counts move charge from anions to cations, so they compare only between sites with like neighbours, and to about 0.03 electron. In our tests an imbalance of under 0.2 electron followed the gradient poorly.", "At La, Mg, Ga1, Ga2 and Ga3, a coarser mesh of k-points may change the gradient by up to a quarter, or by 0.04 × 10²¹ V/m² where it is small."]}, "run_times": {"this_property": ["r²SCAN single point with electric field gradients (10 atoms, 1,960 k-points): 24 s on 16 vCPUs (AMD EPYC).", "r²SCAN single point with electric field gradients (10 atoms, 864 k-points): 39 s on 4 vCPUs (AMD EPYC).", "r²SCAN single point (10 atoms, 432 k-points): 29 s on 4 vCPUs (AMD EPYC).", "Together these used 11 vCPU-minutes."]}}